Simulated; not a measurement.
{"formula": "La5Al2Ge", "space_group": "I4/mcm", "property": "a calculation that gave no result", "of": {"calculation": "the spins' linear response", "settings": {"transition": "Curie", "functional": "r2SCAN"}}, "method": {"name": "the spins' linear response, for the crystal as relaxed in r²SCAN", "program": "dft"}, "caution": "The crystal's structure or ground state is in some doubt; see the notes after the results.", "structure": {"cell": {"a": 8.584, "c": 13.017}, "sites": [["La", "4c", 0, 0, 0], ["La", "16l", 0.1739, 0.6739, 0.1537], ["Al", "8h", 0.3834, 0.8834, 0], ["Ge", "4a", 0, 0, 0.25]], "relaxed_in": "r²SCAN", "starting_structure": "a calculated one from the Alexandria database"}, "ground_state": {"method": "r²SCAN", "program": "dft", "energy_above_hull_meV_per_atom": 36, "magnetic_order": "ferrimagnetic", "kind_of_order_is_decided_in_this_method": false}, "notes_on_the_results": {"notes": ["The calculation in r²SCAN gave no ordering temperature. The response couldn't be completed, as happens where a moment dies on the finer mesh or the state is unstable, so there are no values.", "The remaining notes are on the crystal's structure and ground state.", "The magnetic order is undecided, since the lowest states are too close to rank with confidence. DFT often gives a metal weak moments that the real one lacks, so this one's may not be real."]}, "run_times": {"this_calculation": ["r²SCAN single point (16 atoms, 32 k-points, spin-polarised, light settings): 38 s on 4 vCPUs (AMD EPYC).", "r²SCAN single point with exchange couplings, stopped by an error (16 atoms, 6×6×6 k-mesh, spin-polarised): 1.8 min on 16 vCPUs (AMD EPYC).", "Together these used 31 vCPU-minutes."]}}